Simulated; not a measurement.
{"formula": "Sc3CrGa3Ge2", "space_group": "P-62m", "property": "relaxed structure and formation energy", "method": {"name": "r²SCAN", "program": "dft", "known_error": "On magnetic metals in our tests, it missed measured formation enthalpies by 0.08 eV per atom and volumes by 2% on average. Its competing phases and elements may have used any of our builds. Put on one zero, their energies agreed within 0.13 meV per atom in nine of ten, but about one magnetic run in fifty ended in another state."}, "notes": ["A learned potential took the relaxation's first steps, and DFT finished it. No distortion of lower symmetry was looked for, except any that an order of spins or orbitals brings, so the crystal may be unstable against one.", "The hull is built from a list of measured and predicted phases of these elements, in the same method. Most of those were relaxed by a learned potential and then loosely by DFT, which in a few left the potential's cell as it was.", "In our tests the cohesive energies of 22 transition metals missed by 0.4 eV per atom on average, and a compound carries its elements' errors in proportion.", "The states at the Fermi level are averaged over about 0.1 eV.", "Our list of phases has no other structure of this formula, so none was compared.", "r²SCAN puts the magnetic metals Cr, Fe and Co too low in energy beside many of their compounds, so one that has been made can seem unstable, most of all where that element is among its competing phases. In our tests, the formation energies of CoSb, Co₂P, Zr₂Co, HfCo₂, FeGe, FeSi and Cr₃Si lay about 0.1 to 0.2 eV per atom above measured ones, but those of Pt's alloys with Cr or Fe (CrPt₃, FePt, FePt₃ and Fe₃Pt) lay about as far below.", "A non-collinear magnetic order, of which none was calculated, may be lower.", "r²SCAN can give a metal moments that are too large, or that the real one lacks, and can choose the wrong order."], "caution": "Some of these results are doubtful; see the notes after them.", "structure": {"cell": {"a": 6.725, "c": 4.022}, "sites": [["Sc", "3f", 0.4179, 0, 0], ["Cr", "1a", 0, 0, 0], ["Ga", "3g", 0.7558, 0, 0.5], ["Ge", "2d", "1/3", "2/3", 0.5]], "relaxed_in": "r²SCAN", "before_relaxation": {"source": "a calculated one from the Alexandria database", "space_group": "P-62m", "cell": {"a": 6.754, "c": 4.029}, "sites": [["Sc", "3f", 0.4192, 0, 0], ["Cr", "1a", 0, 0, 0], ["Ga", "3g", 0.7585, 0, 0.5], ["Ge", "2d", "1/3", "2/3", 0.5]]}}, "values": {"formation_energy_eV_per_atom": -0.597, "energy_above_hull_meV_per_atom": 37, "cohesive_energy_eV_per_atom": 4.14, "band_gap_eV": 0.0, "states_at_fermi_level_per_eV_per_atom": 0.29, "unenhanced_sommerfeld_coefficient_mJ_per_K2_per_mol_of_atoms": 0.69, "density_g_per_cm3": 5.71, "volume_Å3_per_atom": 17.5, "magnetic_order": "antiferromagnetic", "kind_of_order_is_decided_in_this_method": false, "net_moment_μB_per_formula_unit": 0.0, "dimensions_of_bonding": 3, "is_polar": false, "nearest_neighbours_Å": {"Ga–Ge": 2.59, "Cr–Ga": 2.6, "Sc–Cr": 2.81}, "neighbours": {"Sc": "1 Cr at 2.81 Å, 4 Ge at 2.85 Å, 6 Ga (2 at 3.03 and 4 at 3.17 Å) and 4 Sc at 3.50 Å", "Cr": "6 Ga at 2.60 Å and 3 Sc at 2.81 Å", "Ga": "2 Ge at 2.59 Å, 2 Cr at 2.60 Å, 2 Ga at 2.84 Å and 6 Sc (2 at 3.03 and 4 at 3.17 Å)", "Ge": "3 Ga at 2.59 Å and 6 Sc at 2.85 Å"}, "shortest_distances_of_other_pairs_Å": {"Ge–Ge": 3.88}, "lowest_mixture_of_other_formulas": [{"formula": "ScGe", "space_group": "Cmcm", "share_of_atoms": 0.444, "formation_energy_eV_per_atom": -0.895, "structure_is_from": "the Materials Project"}, {"formula": "ScGa2", "space_group": "Imma", "share_of_atoms": 0.333, "formation_energy_eV_per_atom": -0.624, "structure_is_from": "the Materials Project"}, {"formula": "CrGa", "space_group": "P4/mmm", "share_of_atoms": 0.222, "formation_energy_eV_per_atom": -0.126, "structure_is_by_analogy": true}], "energy_above_that_mixture_meV_per_atom": 37}, "notes_on_the_results": {"notes": ["The formation energy is relative to hcp Sc (ferromagnetic in r²SCAN, unlike the real metal; the moments lower that metal by about 40 meV per Sc atom), antiferromagnetic bcc Cr, α-Ga and diamond Ge.", "The magnetic order is undecided, since the lowest states are too close to rank with confidence.", "In its magnetic order, a distortion shifts atoms by up to 0.03 Å, which is averaged out in the structure that is given.", "It has no gap, as the valence and conduction bands overlap, by at least 0.47 eV."]}, "run_times": {"relaxation_and_ground_state": ["The learned potential PET-OMat, first guess at the structure, which DFT may not use (9 atoms): 10 s on 4 vCPUs (AMD EPYC).", "r²SCAN single point, 5 runs (9 atoms): from 11 s (360 k-points, light settings) to 37 s (768 k-points, spin-polarised) on 4 vCPUs (AMD EPYC), summing to 1.8 min.", "r²SCAN single point, 7 runs (spin-polarised): from 9 s (18 atoms, 180 k-points, light settings) to 79 s (36 atoms, 144 k-points, light settings) on 16 vCPUs (AMD EPYC), summing to 5.0 min.", "r²SCAN relaxation, 3 runs (spin-polarised, 5 steps): from 15 s (9 atoms, 324 k-points) to 78 s (36 atoms, 72 k-points) on 16 vCPUs (AMD EPYC), summing to 2.1 min.", "r²SCAN single point with band energies, 3 runs (36 atoms, 192 k-points, spin-polarised): from 98 s (bands at 15 k-points) to 3.1 min (bands at 109 k-points) on 16 vCPUs (AMD EPYC), summing to 6.5 min.", "Together these used 3.8 vCPU-hours."]}}